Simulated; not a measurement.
{"formula": "Ca5Ga2Ge5", "space_group": "C2/m", "property": "Bader charges", "method": {"name": "r²SCAN, with Bader's analysis of the density", "program": "our DFT code", "known_error": "In our tests on over 100 crystals, our DFT code's and VASP's mean charges of an element differed by 0.01 e in the median, and by about 0.3 e at most, in perchlorates, where our DFT code's match a calculation with all the electrons."}, "notes": ["Sites are numbered by element in the order of the structure's list, and are given only where an element's atoms differ by 0.05 e or more.", "A Bader charge is not an oxidation state: in a salt it's usually smaller, and in an alloy it also counts how the atoms share the space.", "Our own script averages the atoms' charges, and gives any maximum of the density on a bond between two like atoms of a non-metal or metalloid to those atoms.", "Electrons between the atoms, as in an electride, count as an atom's unless the density has a maximum there."], "values": {"mean_charges_e": {"Ca": 1.37, "Ga": -0.39, "Ge": -1.22}, "charges_of_unlike_sites_e": {"Ge1": -0.81, "Ge2": -1.19, "Ge3": -1.44}, "mean_basin_volumes_Å3": {"Ca": 14.7, "Ga": 22.8, "Ge": 33.1}}, "structure": {"cell": {"a": 15.222, "b": 4.233, "c": 11.585, "beta": 130.2}, "sites": [["Ca", "2a", 0, 0, 0], ["Ca", "4i", 0.1053, 0, 0.4261], ["Ca", "4i", 0.2007, 0, 0.8301], ["Ga", "4i", 0.3621, 0, 0.7428], ["Ge", "2d", 0, 0.5, 0.5], ["Ge", "4i", 0.2513, 0, 0.3155], ["Ge", "4i", 0.4432, 0, 0.1711]], "relaxed_in": "r²SCAN", "starting_structure": "a calculated one from the Alexandria database"}, "ground_state": {"method": "r²SCAN", "program": "our DFT code", "energy_above_hull_meV_per_atom": 115, "magnetic_order": "none"}, "run_times": {"this_property": ["Our DFT code, r²SCAN single point with Bader charges (12 atoms, 375 k-points): 11 s on 16 vCPUs (AMD EPYC)."]}}